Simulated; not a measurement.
{"material": "amorphous B₆₉Na₂₁Al₁₀ oxide", "family": "silicate glasses and oxynitrides", "design": {"base": "B", "second": "Al", "second_percent": 10, "third": "Na", "third_percent": 21, "fourth": null, "fourth_percent": 0, "nitrogen": 0}, "nominal_atomic_percent": {"Al": 4.37, "B": 30.13, "Na": 9.17, "O": 56.33}, "method": "One cell of this glass, which learned potentials quenched from the melt and DFT then relaxed. One cell's values scatter about the glass's. Springs kept the hot anions from pairing. So fast a quench leaves more disorder than a real glass has, and the composition may really crystallise or unmix. VASP then calculated the cells in r²SCAN+rVV10 at one k-point, without spin. A cell counts as relaxed if no force is over 0.15 eV/Å. A learned potential proposes how the ions follow a strain or a field, and directions in which it slides are pinned. That can leave one cell's modulus a fifth too high. The moduli are Voigt's averages, an upper bound. Neighbours are counted within 1.32 times the cation's usual distance to its three nearest anions, and their means are over the cations. The mean bond length averages each kind of bond's median. The formation energy is from the elements' crystals and molecules, whose runs had their own cutoff and k-meshes, with no correction. The electrons' responses are plain r²SCAN's. The spectrum is of independent electrons on a finer mesh, with the empty bands raised by HSE06's shift. Tauc's line is fitted where α is 30,000 to 200,000 per cm, and no gap is given where it ends well below the cells' lowest transitions. The index is at 633 nm, from ε∞ in a finite field, with that spectrum's dispersion.", "check_against_measurements": {"summary": "Against measurements on dense films and bulk glasses of oxides and oxynitrides, this method's mean error, and its root-mean-square error in a change, were: density 1% low and 5% (45 cases); Young's modulus 18% low and 21% (29 cases); index 1% high and 3% (34 cases); dielectric constant κ 3% low and 37% (76 cases); Tauc gap 13% low and 23% (31 cases, and 1 with no value). Over amorphous materials of all sorts, they were 1% high and 2% for 50 bond lengths, and 1% high and 13% for 53 coordination numbers. No formation energy or thermal conductivity was compared.", "properties": {"density": {"bar": "met", "least_change_taken_as_resolved": "12%"}, "Young's modulus": {"bar": "missed, with an error in a change of 21% (23% among films), against a bar of 11% and 64% for predicting no change", "least_change_taken_as_resolved": "26%"}, "refractive index": {"bar": "missed, with an error in a change of 4.1% among films, against a bar of 3.5% and 19% for predicting no change", "least_change_taken_as_resolved": "7%"}, "dielectric constant κ": {"bar": "missed, with an error in a change of 37% (45% among films), against a bar of 15% and 90% for predicting no change", "least_change_taken_as_resolved": "57%"}, "Tauc gap": {"bar": "missed, with an error in a change of 23%, against a bar of 9% and 39% for predicting no change", "least_change_taken_as_resolved": "26%"}, "mean bond length": {"bar": "missed, with an error in a change of 2.7% among films, against a bar of 2% and 22% for predicting no change", "least_change_taken_as_resolved": "4%"}, "mean coordination number": {"bar": "missed, with an error in a change of 13% (15% among films), against a bar of 10% and 69% for predicting no change", "least_change_taken_as_resolved": "17%"}}}, "atoms_in_the_cell": {"Al": 5, "B": 30, "Na": 9, "O": 57}, "density_g_per_cm3": 2.065, "youngs_modulus_gpa": 30.688, "mean_coordination": 3.591, "mean_bond_length_angstrom": 1.727, "formation_energy_ev_per_atom": -2.585, "static_dielectric_constant": 4.878, "refractive_index": 1.481, "tauc_gap_ev": 7.213, "bulk_modulus_gpa": 26.967, "shear_modulus_gpa": 11.71, "electronic_dielectric_constant": 2.168, "hse06_gap_between_levels_at_gamma_ev": 5.696, "failures": [], "structure_from_the_learned_potential": {"cubic_cell_side_angstrom": 10.834, "positions_angstrom": {"Al": [[6.706, 10.218, 5.875], [1.453, 1.468, 7.439], [5.075, 4.007, 4.3], [4.18, 8.581, 5.861], [5.533, 9.621, 1.733]], "B": [[7.671, 4.004, 4.605], [2.381, 10.096, 9.066], [4.205, 10.538, 10.471], [0.266, 3.636, 9.095], [1.746, 5.456, 8.577], [0.908, 8.417, 10.207], [0.419, 5.951, 4.969], [7.671, 9.038, 3.338], [3.591, 0.634, 1.823], [6.23, 2.732, 1.789], [3.91, 4.262, 8.944], [2.558, 5.049, 4.455], [9.967, 8.608, 2.817], [1.823, 7.676, 7.277], [10.281, 7.735, 6.503], [0.589, 3.675, 4.307], [3.795, 7.946, 2.929], [5.542, 2.779, 10.088], [8.496, 9.014, 7.692], [0.542, 10.405, 2.144], [10.771, 6.274, 0.314], [6.114, 6.632, 7.135], [0.117, 3.835, 0.896], [9.509, 9.64, 9.933], [3.873, 3.067, 6.768], [10.661, 1.502, 5.177], [8.578, 3.433, 2.306], [1.481, 8.216, 2.477], [8.229, 1.712, 5.496], [1.515, 1.852, 1.863]], "Na": [[6.641, 3.663, 7.273], [2.828, 5.397, 0.915], [4.84, 0.778, 7.67], [3.78, 0.845, 4.6], [9.414, 5.965, 2.546], [8.597, 0.506, 1.532], [8.663, 6.471, 9.168], [6.99, 0.152, 9.462], [0.045, 1.088, 10.139]], "O": [[10.666, 4.819, 4.446], [3.344, 0.39, 0.48], [5.722, 2.369, 0.574], [5.297, 7.335, 6.483], [3.848, 8.343, 4.196], [10.695, 3.357, 10.36], [7.2, 9.634, 2.209], [8.767, 8.138, 3.168], [4.454, 2.914, 5.556], [10.15, 9.955, 2.573], [6.004, 2.137, 9.03], [3.745, 10.41, 9.172], [1.949, 3.792, 4.34], [8.292, 3.102, 5.453], [4.721, 3.929, 9.982], [5.504, 3.183, 2.82], [10.787, 2.479, 4.201], [9.484, 6.481, 0.314], [0.89, 1.059, 5.855], [0.467, 8.007, 7.345], [0.567, 5.199, 0.946], [8.199, 4.254, 3.354], [9.009, 8.77, 8.954], [3.83, 5.21, 4.107], [0.55, 0.85, 1.672], [0.469, 4.964, 8.627], [3.058, 2.111, 7.274], [1.632, 9.587, 2.236], [7.447, 9.819, 7.449], [10.726, 9.278, 10.523], [2.54, 7.398, 2.466], [7.05, 1.108, 5.702], [2.062, 8.895, 9.65], [6.555, 4.635, 5.008], [1.776, 6.087, 4.956], [9.04, 8.271, 6.666], [2.705, 1.48, 2.465], [9.398, 0.988, 5.405], [2.701, 8.531, 6.769], [8.965, 10.786, 10.275], [5.399, 10.06, 0.02], [1.489, 0.101, 8.528], [4.261, 4.12, 7.606], [2.697, 4.77, 9.333], [7.635, 2.518, 1.865], [0.204, 7.743, 2.72], [9.752, 3.592, 1.71], [4.601, 0.084, 2.514], [0.942, 7.112, 10.573], [1.286, 3.091, 1.452], [4.974, 10.121, 6.049], [6.913, 5.968, 7.828], [7.225, 9.247, 4.561], [2.213, 6.472, 7.825], [10.388, 6.872, 5.443], [4.756, 8.092, 2.001], [0.404, 2.614, 8.223]]}}, "structure_relaxed_by_dft": {"cubic_cell_side_angstrom": 10.826, "positions_angstrom": {"Al": [[6.69, 10.21, 5.855], [1.452, 1.477, 7.422], [5.073, 4.01, 4.298], [4.169, 8.575, 5.847], [5.551, 9.594, 1.729]], "B": [[7.662, 4.014, 4.607], [2.392, 10.092, 9.041], [4.213, 10.523, 10.455], [0.253, 3.63, 9.082], [1.735, 5.46, 8.587], [0.912, 8.418, 10.192], [0.418, 5.962, 4.955], [7.672, 9.008, 3.343], [3.598, 0.619, 1.821], [6.222, 2.705, 1.804], [3.903, 4.266, 8.959], [2.56, 5.055, 4.438], [9.97, 8.58, 2.829], [1.822, 7.682, 7.286], [10.269, 7.742, 6.507], [0.586, 3.681, 4.281], [3.807, 7.921, 2.925], [5.525, 2.764, 10.093], [8.48, 9.032, 7.689], [0.547, 10.382, 2.132], [10.756, 6.283, 0.318], [6.101, 6.624, 7.115], [0.116, 3.825, 0.891], [9.498, 9.65, 9.939], [3.867, 3.085, 6.775], [10.653, 1.507, 5.159], [8.573, 3.423, 2.306], [1.496, 8.189, 2.461], [8.218, 1.713, 5.479], [1.52, 1.843, 1.861]], "Na": [[6.63, 3.666, 7.278], [2.822, 5.39, 0.924], [4.84, 0.779, 7.644], [3.821, 0.858, 4.58], [9.408, 5.948, 2.553], [8.601, 0.496, 1.558], [8.574, 6.499, 9.211], [6.983, 0.138, 9.457], [0.08, 1.072, 10.122]], "O": [[10.659, 4.835, 4.404], [3.347, 0.383, 0.473], [5.702, 2.353, 0.588], [5.289, 7.327, 6.455], [3.817, 8.328, 4.19], [10.681, 3.336, 10.35], [7.218, 9.612, 2.205], [8.772, 8.108, 3.184], [4.455, 2.935, 5.564], [10.151, 9.93, 2.584], [5.981, 2.124, 9.027], [3.758, 10.402, 9.152], [1.948, 3.795, 4.332], [8.284, 3.106, 5.455], [4.714, 3.927, 9.999], [5.507, 3.149, 2.845], [10.764, 2.487, 4.179], [9.472, 6.522, 0.337], [0.897, 1.071, 5.835], [0.465, 8.015, 7.348], [0.555, 5.195, 0.931], [8.182, 4.245, 3.351], [8.986, 8.78, 8.957], [3.831, 5.212, 4.077], [0.553, 0.84, 1.661], [0.458, 4.965, 8.634], [3.053, 2.126, 7.281], [1.638, 9.558, 2.203], [7.427, 9.835, 7.441], [10.724, 9.285, 10.511], [2.558, 7.373, 2.43], [7.036, 1.104, 5.663], [2.068, 8.895, 9.637], [6.545, 4.651, 5.011], [1.778, 6.091, 4.951], [9.033, 8.295, 6.663], [2.709, 1.463, 2.466], [9.39, 0.99, 5.392], [2.703, 8.534, 6.773], [8.962, 10.801, 10.284], [5.406, 10.037, 0.019], [1.5, 0.107, 8.503], [4.254, 4.136, 7.62], [2.685, 4.764, 9.342], [7.633, 2.502, 1.862], [0.221, 7.715, 2.731], [9.751, 3.594, 1.72], [4.61, 0.061, 2.507], [0.943, 7.114, 10.565], [1.291, 3.087, 1.455], [4.96, 10.118, 6.025], [6.891, 5.957, 7.82], [7.207, 9.217, 4.561], [2.207, 6.48, 7.844], [10.377, 6.87, 5.453], [4.796, 8.059, 2.018], [0.392, 2.618, 8.195]]}}, "run_times": ["melt and quench on the learned potential PET-MAD-S 1.6 (with VASP's single points, to correct its pressure), 6 runs (96 to 101 atoms): 5,925 to 7,503 s each on 4 vCPUs (AMD EPYC).", "r²SCAN+rVV10 relaxation in VASP, 6 runs (96 to 101 atoms): 586 to 2,007 s each on 16 vCPUs (AMD EPYC).", "r²SCAN response to a field in VASP, 4 runs (96 to 101 atoms): 1,061 to 1,608 s each on 16 vCPUs (AMD EPYC).", "r²SCAN response to a field in VASP (again, by damped steps, as the Born charges had missed their sum rule), 2 runs (96 to 100 atoms): 815 to 2,052 s each on 16 vCPUs (AMD EPYC, Intel Xeon).", "r²SCAN+rVV10 force constants in VASP, 4 runs (96 to 101 atoms): 894 to 2,038 s each on 16 vCPUs (AMD EPYC).", "r²SCAN+rVV10 elastic constants in VASP, 5 runs (96 to 101 atoms): 1,421 to 2,288 s each on 16 vCPUs (AMD EPYC).", "HSE06 levels in VASP, 4 runs (96 to 101 atoms): 132 to 166 s each on 16 vCPUs (AMD EPYC).", "r²SCAN optical spectrum in VASP, 4 runs (96 to 101 atoms): 435 to 1,201 s each on 16 vCPUs (AMD EPYC).", "r²SCAN+rVV10 elastic constants in VASP, with no result: 1,923 s on 16 vCPUs (AMD EPYC)."]}